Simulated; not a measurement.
{"formula": "BiSF", "space_group": "Pnma", "property": "band gap under pressure", "method": {"name": "r²SCAN+rVV10, from cells of slightly less and more volume with the shape and atoms relaxed, at 0 K", "program": "dft", "known_error": "In our tests of r²SCAN on nine mostly stiff crystals without moments, the gap's dE/d ln V was on average 1.0 eV from the measured one and its dE/dP 7 meV per GPa, though a soft crystal's error per GPa can be many times that."}, "notes": ["Its molecules, chains or layers are only weakly bound to one another, so the modulus, and any slope per GPa, is rough.", "The slopes leave out spin–orbit coupling, which can change them.", "The remaining notes are on the crystal's structure and ground state.", "Without spin–orbit coupling, the gap in r²SCAN+rVV10 of a compound of Pb, Bi or Po can be far wider than the real one, as it is in PbTe and Bi₂Te₃.", "With spin–orbit coupling a gap in r²SCAN+rVV10 is usually too narrow, so it needn't be nearer the real one than the gap without."], "caution": "Some of these results are doubtful; see the notes after them.", "structure": {"cell": {"a": 6.697, "b": 3.915, "c": 8.539}, "sites": [["Bi", "4c", 0.244, 0.25, 0.0888], ["S", "4c", 0.0314, 0.25, 0.8259], ["F", "4c", 0.1333, 0.25, 0.4541]], "relaxed_in": "r²SCAN+rVV10", "starting_structure": "a calculated one from the Alexandria database"}, "values": {"gap_slope_with_pressure_meV_per_GPa": -13.7, "gap_slope_with_log_volume_eV": 0.61, "least_direct_gap_slope_with_log_volume_eV": 0.68, "hydrostatic_bulk_modulus_GPa": 44.8}, "ground_state": {"method": "r²SCAN+rVV10", "program": "dft", "energy_above_hull_meV_per_atom": 3, "band_gap_eV": 2.23, "band_gap_with_spin_orbit_eV": 1.74, "magnetic_order": "none"}, "notes_on_the_results": {"notes": ["With 2% less and more volume (steps of 0.02 in ln V), and the shape and atoms relaxed, the pressure changes by +0.97 and −0.82 GPa, which is a bulk modulus of 44.8 GPa. Each 1% of volume changes a by 0.12%, b by 0.16% and c by 0.72%.", "The r²SCAN+rVV10 gap changes by −11 meV when squeezed and by +13 meV when stretched, so dE/d ln V is 0.61 eV and dE/dP is −13.7 meV per GPa.", "The least direct gap changes by −14 meV when squeezed and by +14 meV when stretched, so its dE/d ln V is 0.68 eV and its dE/dP is −15.1 meV per GPa.", "A slope of under 1 eV in the volume is within the method's error, so even its sign is unsure."]}, "run_times": {"this_property": ["r²SCAN+rVV10 relaxation in a fixed cell, 6 runs (12 atoms, 168 k-points): from 8 s (1 step) to 22 s (7 steps) on 16 vCPUs (AMD EPYC), summing to 88 s.", "r²SCAN+rVV10 single point with band energies (12 atoms, 54 k-points, bands at 46 k-points): 13 s on 4 vCPUs (AMD EPYC).", "r²SCAN+rVV10 single point with band energies, 2 runs (12 atoms, 54 k-points, bands at 58 k-points): 8 to 9 s each on 16 vCPUs (AMD EPYC).", "Together these used 29 vCPU-minutes."]}}